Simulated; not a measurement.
{"formula": "Nb2C", "space_group": "P-3m1", "property": "core-level binding energy in X-ray photoemission", "of": {"line": "Nb 3d5/2"}, "method": {"name": "HSE06 without the valence electrons' spin–orbit coupling, with a core electron lifted to the Fermi level on one atom in a supercell of 54 atoms, and the valence electrons relaxed (ΔSCF)", "program": "dft", "known_error": "In our tests without moments, this calculation in HSE06 put 15 measured lines of elements past Ti too low by 0.4 to 2.8 eV, so only differences between one element's crystals should be set against measurements."}, "notes": ["The energies are the calculation's own, with no measured line to set their scale. In the supercell, the DFT code's search for a lower state of the electrons was off. Satellites, vibrations and surfaces are left out.", "The remaining notes are on the crystal's structure and ground state.", "A real form can lie above another if it is made at high pressure or temperature. DFT can also misrank two forms, as r²SCAN puts rutile above anatase, and hcp Co above bcc."], "caution": "The crystal's structure or ground state is in some doubt; see the notes after the results.", "structure": {"cell": {"a": 3.133, "c": 4.983}, "sites": [["Nb", "2d", "1/3", "2/3", 0.2504], ["C", "1a", 0, 0, 0]], "relaxed_in": "r²SCAN", "starting_structure": "a calculated one from the Materials Project"}, "values": {"binding_energy_from_the_fermi_level_eV": 202.15, "counted_from": "the Fermi level"}, "ground_state": {"method": "r²SCAN", "program": "dft", "energy_above_hull_meV_per_atom": 11, "magnetic_order": "none"}, "notes_on_the_results": {"notes": ["The same calculation in plain r²SCAN gives 203.48 eV. Part of that difference is the core's own, and alike in all of the element's crystals.", "The remaining notes are on the crystal's structure and ground state.", "The crystal lies 11 meV per atom above another structure of this formula, one from the Materials Project in space group Pnma."]}, "run_times": {"this_property": ["HSE06 single point (3 atoms, 864 k-points): 27 s on 16 vCPUs (AMD EPYC).", "HSE06 ΔSCF core-level binding energy from a ground state and a spin-polarised core-hole run (54 atoms, 48 k-points): 36 min on 32 vCPUs (Intel Xeon).", "r²SCAN single point (3 atoms, 864 k-points): 5 s on 4 vCPUs (AMD EPYC).", "r²SCAN ΔSCF core-level binding energy from a ground state and a spin-polarised core-hole run (54 atoms, 48 k-points): 1.7 min on 16 vCPUs (AMD EPYC).", "Together these used 20 vCPU-hours."]}}